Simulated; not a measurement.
{"formula": "Ca5AgZn4", "space_group": "P4/mmm", "property": "electric field gradients and quadrupole couplings", "method": {"name": "r²SCAN", "program": "dft", "known_error": "In our tests on 74 crystals, 83 quadrupole couplings of various elements lay typically 10% from the measured ones, and within 25% four times in five, though small ones can be far off."}, "notes": ["The gradients are for atoms at rest. Vzz is the tensor's principal value of largest size. A coupling is the size of eQVzz/h, for the isotope's tabulated quadrupole moment Q (Stone, IAEA, INDC(NDS)-0833, 2021). A site's number counts its element's sites in the structure's order."], "caution": "Some of these results are doubtful; see the notes after them.", "values": {"sites": {"Ca1": {"Vzz_1e21_V_per_m2": 0.14, "asymmetry": 0.0, "isotope": "43Ca", "quadrupole_coupling_size_MHz": 0.142, "highest_NQR_line_MHz": 0.03}, "Ca2": {"Vzz_1e21_V_per_m2": 0.12, "asymmetry": 0.0, "isotope": "43Ca", "quadrupole_coupling_size_MHz": 0.116, "highest_NQR_line_MHz": 0.025}, "Ca3": {"Vzz_1e21_V_per_m2": -0.24, "asymmetry": 0.0, "isotope": "43Ca", "quadrupole_coupling_size_MHz": 0.241, "highest_NQR_line_MHz": 0.052}, "Ag": {"Vzz_1e21_V_per_m2": -2.0, "asymmetry": 0.0}, "Zn1": {"Vzz_1e21_V_per_m2": -0.32, "asymmetry": 0.0, "Vzz_axis": "along c", "isotope": "67Zn", "quadrupole_coupling_size_MHz": 0.94, "highest_NQR_line_MHz": 0.282}, "Zn2": {"Vzz_1e21_V_per_m2": 0.43, "asymmetry": 0.0, "Vzz_axis": "along c", "isotope": "67Zn", "quadrupole_coupling_size_MHz": 1.26, "highest_NQR_line_MHz": 0.379}}}, "structure": {"cell": {"a": 3.658, "c": 18.327}, "sites": [["Ca", "1a", 0, 0, 0], ["Ca", "2g", 0, 0, 0.1987], ["Ca", "2g", 0, 0, 0.3975], ["Ag", "1d", 0.5, 0.5, 0.5], ["Zn", "2h", 0.5, 0.5, 0.0995], ["Zn", "2h", 0.5, 0.5, 0.2975]], "relaxed_in": "r²SCAN", "starting_structure": "a calculated one from the Alexandria database"}, "ground_state": {"method": "r²SCAN", "program": "dft", "energy_above_hull_meV_per_atom": 30, "magnetic_order": "none"}, "notes_on_the_results": {"notes": ["At Zn1, a coarser mesh of k-points changes the gradient by 17%.", "At Zn2, a coarser mesh of k-points changes the gradient by 14%.", "At Ca1, Ca2, Ca3 and Ag, a coarser mesh of k-points may change the gradient by up to a quarter, or by 0.04 × 10²¹ V/m² where it is small."]}, "run_times": {"this_property": ["r²SCAN single point with electric field gradients, 2 runs (10 atoms): 12 s (864 k-points) and 17 s (1,536 k-points) on 16 vCPUs (AMD EPYC)."]}}